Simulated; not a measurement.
{"formula": "HgZnSe2", "space_group": "Pna2_1", "property": "point defect", "of": {"defect": "Zn on Hg's site"}, "method": {"name": "r²SCAN+rVV10 supercell at one k-point, searched from several starting structures in PBEsol, corrected for its size, and set against HSE06's band edges", "program": "VASP 6.6.1, with our DFT code for the band edges and the permittivity, and pydefect 0.10.1 for the correction", "known_error": "This sort of defect wasn't checked systematically, but donors' levels deeper than 0.1 eV were 0.4 eV from measured ones on average, and anion vacancies' 0.6 eV; formation energies were 0.5 eV off for Schottky and Frenkel pairs, nearly all in halides, and a like calculation of neutral oxygen vacancies was 0.8 eV off."}, "notes": ["Charges from +2 to −2 were calculated, in a supercell of 48 atoms whose images lie 9.9 Å apart. There, at one mean-value k-point, away from Γ, VASP relaxed 17 defect structures with PBEsol, and then, with r²SCAN+rVV10, the best at each charge that the defect held. A relaxation stops, often at its first step in the second functional, once it is predicted to gain under 4 meV more in the first or 8 meV in the second, and that gain is counted. One that runs out of steps may have up to 50 meV left. The size correction (after Kumagai and Oba) uses a static permittivity of 13.9 to 15.2 by axis.", "An electron that might trap itself beside it wasn't sought. Only the nearest neighbours are listed, so longer bonds may be left out.", "The remaining notes are on the crystal's structure and ground state.", "Without spin–orbit coupling, a narrow gap in r²SCAN+rVV10 of a compound of Sb, Te, Hg or Tl can be too wide as well as too narrow."], "caution": "Some of these results are doubtful; see the notes after them.", "values": {"host_band_gap_eV": 1.07, "stable_charges": [0], "transition_levels": [], "formation_energy_with_fermi_level_at_valence_band_top_eV": {"0": 0.04}, "formation_energy_with_fermi_level_in_mid_gap_eV": 0.04, "growth_for_these_energies": {"favours_the_defect": "most", "chemical_potentials_from_elements_at_0_K_eV": {"Zn": -1.15, "Hg": 0.0}, "in_equilibrium_with": ["the phases into which the crystal would decompose, in its place", "solid HgSe from the Materials Project", "solid ZnSe from the Materials Project"]}}, "structure": {"cell": {"a": 7.162, "b": 8.323, "c": 6.83}, "sites": [["Hg", "4a", 0.0875, 0.1241, 0], ["Zn", "4a", 0.0788, 0.6255, 0.0027], ["Se", "4a", 0.0678, 0.6113, 0.6452], ["Se", "4a", 0.0963, 0.1387, 0.6113]], "relaxed_in": "r²SCAN+rVV10", "starting_structure": "a calculated one from the Alexandria database"}, "ground_state": {"method": "r²SCAN+rVV10", "program": "our DFT code", "energy_above_hull_meV_per_atom": 20, "magnetic_order": "none"}, "notes_on_the_results": {"notes": ["Aligned by the mean electrostatic potential, HSE06's valence-band top lies 0.28 eV below r²SCAN+rVV10's, and its conduction-band bottom 0.28 eV above r²SCAN+rVV10's, whose gap is 0.51 eV with the supercell's settings. These values leave out spin–orbit coupling, which narrows the ground state's gap by 0.10 eV. Unless it is said below, a deep level stays put while those edges move, so its depth changes by that edge's shift.", "The defect is neutral at every Fermi level, with no level in the gap.", "At a charge of 0, it has 4 Se at 2.47 to 2.51 Å, where Hg had 4 Se at 2.66 Å.", "These energies put the crystal 20 meV per atom above its competing phases of other formulas, which is within the functional's error, so it is taken as level with them, which narrows the chemical potentials' range or fixes them.", "With the Fermi level at the valence-band top, the formation energy is 1.09 eV at a charge of +2. By these runs that charge is never stable, and in a larger cell the defect may not keep it.", "Another form of this crystal is 3 meV per atom lower, so this one may be unstable to a distortion that this supercell can't hold."]}, "run_times": {"this_property": ["Our DFT code, r²SCAN single point, 2 runs (16 atoms): 31 s (36 k-points) and 46 s (96 k-points) on 4 vCPUs (AMD EPYC).", "Our DFT code, r²SCAN single point with band energies (16 atoms, 72 k-points, bands at 93 k-points): 37 s on 16 vCPUs (AMD EPYC).", "Our DFT code, r²SCAN single point with band energies, 2 runs (16 atoms, bands at 4 k-points): 30 s (54 k-points) and 61 s (72 k-points) on 4 vCPUs (AMD EPYC).", "Our DFT code, HSE06 single point (16 atoms, 54 k-points): 2.6 min on 32 vCPUs (AMD EPYC).", "Our DFT code, r²SCAN DFPT Γ-point phonons, permittivity and Born charges with their ground state (16 atoms, 96 k-points, further k-points of its own for the field's response): 5.2 min on 16 vCPUs (AMD EPYC).", "pydefect, finite-size charge corrections, 14 runs: 2 to 3 s each on 4 vCPUs, summing to 29 s.", "Its runs, timed or not, include those on the perfect crystal, and any on an element, but not those behind its hull of competing phases."]}}